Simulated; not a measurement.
{"formula": "Bi12GeO20", "space_group": "I23", "property": "the elastic constants, and the bulk, shear and Young's moduli", "method": {"name": "small strains, starting from the crystal as relaxed in revPBE+D3", "program": "our DFT code", "run_in": "revPBE+D3", "as_run": ["Our DFT code strained the relaxed crystal, in revPBE+D3."], "in_general": "The cell is strained slightly along each independent direction, its atoms are relaxed, and the elastic constants are read from the stresses, in the ground state's own method and magnetic order. The moduli are Hill's means for a dense polycrystal at 0 K. They say how a perfect crystal gives at first, and nothing of when it yields or breaks. Our DFT code, VASP or ABINIT gives the forces and stresses, and our own scripts fit the constants to them. Outside our DFT code they also relax the atoms, and they correct VASP's stress for its cutoff."}, "notes": ["Our DFT code strained the relaxed crystal, in revPBE+D3."], "values": {"bulk_modulus_in_GPa": 60, "shear_modulus_in_GPa": 35, "Young's_modulus_in_GPa": 87}, "structure": {"cell": {"a": 10.155}, "sites": [["Bi", "24f", 0.0145, 0.1747, 0.6805], ["Ge", "2a", 0, 0, 0], ["O", "8c", 0.1017, 0.1017, 0.1017], ["O", "8c", 0.305, 0.305, 0.305], ["O", "24f", 0.0127, 0.3665, 0.2449]], "relaxed_in": "revPBE+D3", "starting_structure": "a measured one from the Crystallography Open Database"}, "notes_on_the_results": {"notes": ["Elastic constants in GPa (atoms relaxed under strains of about 1%): C₁₁ = 126, C₁₂ = 27.4, C₄₄ = 27.4.", "A polycrystal, by Hill's mean: bulk modulus 60.3 GPa, shear modulus 34.7 GPa, Young's modulus 87.4 GPa, Poisson's ratio 0.26."]}, "run_times": {"this_calculation": ["Our DFT code, revPBE+D3 relaxation in a fixed cell for the elastic constants, 3 runs (33 atoms, 32 k-points): from 6 s (1 step) to 1.9 min (8 steps) on 16 vCPUs, summing to 3.4 min."]}}